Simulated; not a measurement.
{"formula": "Au4ZnAl2", "space_group": "Pbam", "property": "Mössbauer parameters", "of": {"nucleus": "197Au"}, "method": {"name": "r²SCAN", "program": "dft", "known_error": "Those of linear gold(I) were 11 to 38% too small, and those of square-planar gold(III) up to 1.9 mm/s off, most of all where the measured one is near zero."}, "notes": ["Spin–orbit coupling is left out, which can move the gradients at and beside Au. In our tests it moved some heavy elements' by next to nothing, and Bi's in Bi₂Se₃ by over half.", "The line was fitted to shifts from −1.47 to +2.45 mm/s, so one outside that range may be further off."], "caution": "Some of these results are doubtful; see the notes after them.", "structure": {"cell": {"a": 5.527, "b": 10.62, "c": 4.233}, "sites": [["Au", "4g", 0.1445, 0.2318, 0], ["Au", "4h", 0.1992, 0.9012, 0.5], ["Zn", "2a", 0, 0, 0], ["Al", "4h", 0.151, 0.6321, 0.5]], "relaxed_in": "r²SCAN", "starting_structure": "a calculated one from the Alexandria database"}, "values": {"sites": {"Au1": {"isomer_shift_mm_per_s": null, "quadrupole_splitting_mm_per_s": -1.6, "Vzz_1e21_V_per_m2": -15.0, "asymmetry": 0.11, "Vzz_axis": "along a (towards a neighbouring Au)"}, "Au2": {"isomer_shift_mm_per_s": null, "quadrupole_splitting_mm_per_s": -0.66, "Vzz_1e21_V_per_m2": -5.79, "asymmetry": 0.65, "Vzz_axis": "at 53° to its shortest bond (to Al)"}}}, "ground_state": {"method": "r²SCAN", "program": "dft", "energy_above_hull_meV_per_atom": 49, "magnetic_order": "none"}, "notes_on_the_results": {"notes": ["The parameters are for atoms at rest. Velocities are for the γ ray of 77.3 keV. The splitting has the sign of eQVzz, for the ground level's tabulated quadrupole moment Q of +547 mb (Stone, IAEA, INDC(NDS)-0833, 2021). A site's number counts its element's sites in the structure's order.", "At Au1 the isomer shift comes out as +2.33 mm/s.", "At Au1, a coarser mesh of k-points changes the quadrupole splitting by 0.09 mm/s.", "At Au2 the isomer shift comes out as +3.79 mm/s.", "At Au2, a coarser mesh of k-points changes the quadrupole splitting by 0.11 mm/s.", "By Löwdin's projections in the DFT code, Au1's d orbitals hold 9.67 electrons, and dxy + dx²−y² − (dxz + dyz)/2 − dz² is −0.01, with z along the axis of Vzz; Au2's d orbitals hold 9.67 electrons, and dxy + dx²−y² − (dxz + dyz)/2 − dz² is +0.04, with z along the axis of Vzz. These counts move charge from anions to cations, so they compare only between sites with like neighbours, and to about 0.03 electron. A positive imbalance makes Vzz more positive, but uneven p orbitals, which aren't counted, often outweigh it.", "The isomer shift is against a source in Pt, from the density at the nucleus by a straight line that is fitted to the measured shifts of 12 sites. It misses those by nearly a fifth of their range, so the shift isn't given as a value.", "The remaining notes are on the crystal's structure and ground state.", "The crystal's relaxation moved far from the starting structure."]}, "run_times": {"this_property": ["r²SCAN single point with electric field gradients (14 atoms, 780 k-points): 2.0 min on 4 vCPUs (Intel Xeon).", "r²SCAN single point with electric field gradients on a coarser k-mesh as a check (14 atoms, 378 k-points): 1.7 min on 4 vCPUs (Intel Xeon).", "r²SCAN single point (14 atoms, 378 k-points): 10 s on 16 vCPUs (AMD EPYC).", "Together these used 18 vCPU-minutes."]}}